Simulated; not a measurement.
{"property": "core-level binding energies and their shifts (XPS)", "surface": "bare Cu(111)", "species": "HNEtMe (ethylmethylamine), adsorbed whole. Its N is bonded to 1 Cu of the surface.", "structure_from": "r²SCAN+rVV10 in our DFT code relaxed it, after a search with a learned potential. It's the lowest structure found in which the adsorbate stays whole, and its reactions, which may lead lower, weren't searched for. In that functional it lies at -1.07 eV from the clean slab and the free adsorbate.", "series": ["Core levels after adsorption of the secondary amines on bare Cu(111), changing the alkyl groups", "Core levels after adsorption of HNEtMe on the close-packed faces of bare metals, changing the metal", "Core levels after adsorption of HNEtMe on the metals, nitrides and oxides that meet in selective deposition, changing the surface"], "slab": "The slab was cut from the bulk crystal, with 4 atomic layers. The lowest 2 are held at the bulk's places. Here its cell has 64 Cu, 3 C, N and 9 H in all, on 0.88 nm², which makes 1.14 of the added species per nm².", "definition": "A binding energy is the energy that takes one electron out of that atom's core shell, with the other electrons relaxed and the nuclei held, as in the main line of an X-ray photoelectron spectrum (XPS). It counts from the Fermi level. For a shift from a gas, the clean face's work function is added. A shift is this line less the other, so that a positive one is a higher binding energy. Its initial-state part is the change in the depth of the shell's Kohn–Sham level without a hole, and its final-state part is the rest, which is negative where the hole is better screened. Satellites, multiplets and vibrations are left out.", "method": "Plane-wave PAW DFT in VASP 6.6.1, in r²SCAN, RPBE and PBEsol, all on that one structure, with a cutoff of 450 eV, real-space projectors, Gaussian smearing of 0.15 eV, a shifted 4×4 mesh, and the Coulomb kernel cut off across the vacuum. The PAW files are Cu, C, N_GW and H. Each energy is the difference of two self-consistent total energies, with and without the hole (ΔSCF). The hole is spherical and has no spin, and the rest of the core is frozen. The runs have no spin. The electron goes to the Fermi level. Our own classical correction, for a charge and its mirror image with the calculated dipole, takes out the repulsion of the hole's periodic images. Charges are Bader's, from critic2, and count the hole's own. They're only a rough guide to a shift, since a hole makes its atom's basin swell, and the border between two atoms of one element moves easily. So a species' gain of Bader electrons overstates what the hole draws from the slab, most of all where its atom is bonded to the surface. A bond here is a distance within about 0.4 Å of the sum of two covalent radii.", "scale": "The calculation gives only differences, so each functional is made to match one measured line of each element, which no shift depends on: N 1s at 405.52 eV in NH3 gas (as given by Jana and Herbert, 2023); C 1s at 290.84 eV in CH4 gas (as given by Wang and Chong, 2025); Cu 2p3/2 at 932.7 eV from the Fermi level in copper (as given by the X-Ray Data Booklet).", "known_errors": "Our lab check was on faces of metals, clean and with atoms or small molecules. r²SCAN missed 19 measured shifts of the substrate's own top atoms by 0.07 eV on average, or 20% of their mean size (RPBE by 0.06 eV and PBEsol by 0.06 eV), and by 0.1 at most, and had the right sign in 15 of the 15 of 0.2 eV or more. It missed 34 binding energies by 0.20 eV on average, or 0.05% (RPBE by 0.26 eV and PBEsol by 0.27 eV), and by 0.7 at most. In a change of those from one species or surface to another it missed by 0.29 eV, or 23% of the changes' mean size. That met our own marks. It had no case like this one, with such a species on this sort of substrate, so these values' errors may be larger. On the molecules by which we chose the PAW files, r²SCAN's shifts differed on average from those of all-electron PySCF, whose whole core relaxes, by 0.04 eV for N (1%; 8 molecules; 0.02 eV in the final-state part alone), 0.05 eV for C (1%; 10 molecules; 0.03 eV in the final-state part alone) and 0.09 eV for Cu (16%; 3 molecules; 0.10 eV in the final-state part alone). In tests on Al, Cu or Ru, a line moved by 0.02 eV on average and 0.07 at most with the holes twice as far apart, at the same coverage (6 holes, in PBEsol); by 0.01 eV on average and 0.02 at most with a finer k-mesh (6 holes, in PBEsol); by 0.04 eV on average and 0.14 at most with a cutoff of 600 eV and exact projectors (6 holes, in r²SCAN). At the top of a tall species the holes' distance moved one by 0.11 eV. No thicker slab of a metal was tested. No shift of a surface species from a free molecule was checked against measurements, and such a one also has the error of the face's vacuum level. The lines are for this coverage, and include the field of the species in the other cells. In three PBEsol tests outside metals, a quarter of the coverage moved a line by 0.14 to 0.37 eV, or 14 to 27% of the species' change to the vacuum level. A line also depends on its structure: bonds 0.02 Å shorter moved one molecule's Hf 4f by 0.22 eV.", "substrate": {"about": "Its own lines are of a hole in a supercell of 64 atoms of the bulk crystal, at the slab's calculated lattice. The scales' crystals have lattices of their own, so even a pure metal's line can differ a little from the one that sets its scale.", "binding_energy_eV": {"Cu 2p3/2": {"r²SCAN": 932.8, "RPBE": 932.81, "PBEsol": 932.81}}, "clean_face's_work_function_eV": {"r²SCAN": 4.85, "RPBE": 4.61, "PBEsol": 4.92}, "work_function_with_the_species_in_r²SCAN_eV": 3.65}, "lines": [{"line": "N 1s", "atom": "N1", "which_is": "N in HNEtMe, bonded to H and 2 C, and to Cu of the surface", "atoms_like_it_with_itself": 1, "bond_lengths_ang": {"H": [1.02], "C": [1.47, 1.48], "surface Cu": [2.13]}, "height_over_the_clean_face's_outermost_heavy_atom_ang": 2.3, "binding_energy_eV": {"r²SCAN": 399.66, "RPBE": 399.7, "PBEsol": 399.69}, "shifts": [{"from": "free HNEtMe's N bonded to H and 2 C", "eV": {"r²SCAN": -0.13, "RPBE": -0.31, "PBEsol": -0.13}, "initial-state_part_in_r²SCAN_eV": 2.67, "final-state_part_in_r²SCAN_eV": -2.8}], "in_r²SCAN": {"bader_charge_without_and_with_the_hole_e": [-1.14, -1.2], "species'_gain_of_bader_electrons_with_the_hole": 0.41, "correction_for_the_hole's_images_already_included_eV": -0.06}}, {"line": "C 1s", "atom": "C2", "which_is": "C in HNEtMe, bonded to 3 H and N", "atoms_like_it_with_itself": 1, "bond_lengths_ang": {"H": [1.09, 1.09, 1.1], "N": [1.47]}, "height_over_the_clean_face's_outermost_heavy_atom_ang": 3.0, "binding_energy_eV": {"r²SCAN": 285.81, "RPBE": 285.81, "PBEsol": 285.69}, "shifts": [{"from": "free HNEtMe's C bonded to 3 H and N", "eV": {"r²SCAN": -0.65, "RPBE": -0.84, "PBEsol": -0.7}, "initial-state_part_in_r²SCAN_eV": 1.61, "final-state_part_in_r²SCAN_eV": -2.26}], "in_r²SCAN": {"bader_charge_without_and_with_the_hole_e": [0.28, -0.81], "species'_gain_of_bader_electrons_with_the_hole": 0.36, "correction_for_the_hole's_images_already_included_eV": -0.1}}, {"line": "C 1s", "atom": "C3", "which_is": "C in HNEtMe, bonded to 2 H, N and C", "atoms_like_it_with_itself": 1, "bond_lengths_ang": {"H": [1.1, 1.1], "N": [1.48], "C": [1.51]}, "height_over_the_clean_face's_outermost_heavy_atom_ang": 3.0, "doubt": "With a hole in every cell the work function is under 2 eV, so the species probably draws too many electrons. In one such test, putting the holes twice as far apart cut those by 30%, and the line by 0.11 eV.", "binding_energy_eV": {"r²SCAN": 285.95, "RPBE": 285.96, "PBEsol": 285.87}, "shifts": [{"from": "free HNEtMe's C bonded to 2 H, N and C", "eV": {"r²SCAN": -0.52, "RPBE": -0.7, "PBEsol": -0.57}, "initial-state_part_in_r²SCAN_eV": 1.66, "final-state_part_in_r²SCAN_eV": -2.18}], "in_r²SCAN": {"bader_charge_without_and_with_the_hole_e": [0.33, -0.78], "species'_gain_of_bader_electrons_with_the_hole": 0.37, "correction_for_the_hole's_images_already_included_eV": -0.11}}, {"line": "C 1s", "atom": "C4", "which_is": "C in HNEtMe, bonded to 3 H and C", "atoms_like_it_with_itself": 1, "bond_lengths_ang": {"H": [1.09, 1.09, 1.1], "C": [1.51]}, "height_over_the_clean_face's_outermost_heavy_atom_ang": 3.2, "doubt": "With a hole in every cell the work function is under 2 eV, so the species probably draws too many electrons. In one such test, putting the holes twice as far apart cut those by 30%, and the line by 0.11 eV.", "binding_energy_eV": {"r²SCAN": 284.93, "RPBE": 284.97, "PBEsol": 284.84}, "shifts": [{"from": "free HNEtMe's C bonded to 3 H and C", "eV": {"r²SCAN": -0.8, "RPBE": -0.98, "PBEsol": -0.86}, "initial-state_part_in_r²SCAN_eV": 1.35, "final-state_part_in_r²SCAN_eV": -2.15}], "in_r²SCAN": {"bader_charge_without_and_with_the_hole_e": [-0.01, -1.11], "species'_gain_of_bader_electrons_with_the_hole": 0.34, "correction_for_the_hole's_images_already_included_eV": -0.13}}, {"line": "Cu 2p3/2", "atom": "Cu5", "which_is": "surface Cu bonded to 9 Cu, and to N of the species", "atoms_like_it_with_itself": 1, "bond_lengths_ang": {"Cu": "2.54 to 2.62", "species N": [2.13]}, "height_over_the_clean_face's_outermost_heavy_atom_ang": 0.2, "binding_energy_eV": {"r²SCAN": 932.48, "RPBE": 932.49, "PBEsol": 932.49}, "shifts": [{"from": "the substrate's own line", "eV": {"r²SCAN": -0.32, "RPBE": -0.32, "PBEsol": -0.32}, "initial-state_part_in_r²SCAN_eV": -0.25, "final-state_part_in_r²SCAN_eV": -0.07}], "in_r²SCAN": {"bader_charge_without_and_with_the_hole_e": [0.16, 0.66], "correction_for_the_hole's_images_already_included_eV": 0.0}}], "agreement_of_the_functionals": {"shifts_whose_sign_they_agree_on": 5, "shifts_whose_sign_they_disagree_on": 0, "their_mean_span": "0.15 eV, or 30% of the shifts' mean size"}, "clean_face's_top_atoms'_binding_energies_in_r²SCAN_eV": ["Cu bonded to 9 Cu, 0.0 Å deep: 932.48", "Cu bonded to 12 Cu, 2.0 Å deep: 932.77"], "structure": {"about": "In Å, with z along the outward normal. The atoms with lines are numbered, and the rest of the species and the slab's nearest atoms follow.", "cell_ang": [[10.07, 0.0, 0.0], [-5.035, 8.721, 0.0], [0.0, 0.0, 21.0]], "atoms": ["N1 0.00 0.00 0.00", "C2 0.91 0.94 0.68", "C3 -0.14 -1.28 0.74", "C4 1.17 -2.01 0.91", "Cu5 0.22 -0.10 -2.11", "H 0.99 -3.01 1.31", "H 1.86 -1.49 1.58", "H 1.68 -2.14 -0.06", "H -0.85 -1.89 0.17", "H -0.58 -1.08 1.72", "H -0.93 0.43 -0.01", "H 1.94 0.63 0.54", "H 0.79 1.93 0.23", "H 0.69 1.00 1.75", "Cu 1.49 -2.29 -2.33", "Cu 2.76 -0.10 -2.33", "Cu 1.48 2.11 -2.33", "Cu -1.06 -2.30 -2.33", "Cu -1.05 2.11 -2.34", "Cu -2.33 -0.10 -2.34", "Cu -1.02 0.61 -4.31", "Cu 0.22 -1.53 -4.30", "Cu 1.46 0.61 -4.30", "Cu -1.03 6.44 -2.31", "Cu -2.30 4.26 -2.31", "Cu 0.21 4.27 -2.30", "Cu 0.21 -4.46 -2.31"]}, "run_times": ["the ground state of a slab in VASP, in PBEsol and then RPBE and then r²SCAN (77 atoms): 1,341 s on 16 vCPUs (AMD EPYC).", "a core hole of a slab in VASP, in PBEsol and then RPBE and then r²SCAN, 5 runs (77 atoms): 1,921 to 3,323 s each on 16 vCPUs (AMD EPYC, Intel Xeon)."]}